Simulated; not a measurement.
{"material": "amorphous Sn₄₅Zn₄₀W₁₅ oxide", "nominal_atomic_percent": {"O": 63.64, "Sn": 16.36, "W": 5.45, "Zn": 14.55}, "how_its_cells_were_made": "The learned potential PET-MAD-S 1.6 cooled 6 melts of about 100 atoms (starting temperature 3200 to 3600 K) at 70 to 78 K/ps, with its pressure corrected to DFT's, to 45% of their starting temperature, and then to 300 K in a few ps. VASP, in r²SCAN+rVV10 without spin, then relaxed each glass's atoms and volume at 0 K. Springs kept the hot anions from pairing. So fast a quench leaves more disorder than a real glass has, and the composition may really crystallise or unmix.", "cell": "Number 5 of 6. One cell's values scatter about the glass's.", "atoms_in_the_cell": {"O": 64, "Sn": 17, "W": 5, "Zn": 15}, "structure": {"method": "A learned potential's quench, last relaxed in r²SCAN+rVV10 by our DFT code.", "cubic_cell_side_angstrom": 10.789, "positions_angstrom": {"O": [[6.11, 1.09, 9.52], [4.94, 4.93, 5.23], [10.35, 8.47, 10.27], [4.9, 3.47, 9.95], [0.89, 3.4, 8.64], [4.31, 0.6, 7.18], [0.17, 3.0, 0.33], [9.37, 1.27, 8.89], [10.19, 6.45, 6.76], [8.28, 2.78, 3.67], [3.8, 9.25, 8.74], [0.95, 10.67, 9.57], [1.13, 1.1, 4.26], [6.01, 10.06, 5.0], [4.77, 7.55, 6.03], [2.23, 6.4, 5.77], [9.95, 5.26, 1.04], [9.85, 6.47, 4.01], [9.53, 0.38, 3.28], [8.7, 6.58, 8.97], [2.49, 5.22, 0.64], [5.82, 2.39, 4.48], [8.79, 8.71, 2.39], [8.12, 3.85, 6.07], [9.11, 3.98, 8.35], [0.35, 7.84, 2.1], [0.51, 9.02, 4.5], [2.61, 9.65, 6.12], [8.72, 8.87, 5.1], [0.59, 5.99, 9.42], [10.08, 10.78, 0.63], [6.29, 7.83, 3.63], [1.35, 1.17, 6.92], [1.9, 5.43, 3.39], [7.38, 6.28, 5.62], [7.34, 5.06, 2.87], [7.82, 4.23, 10.68], [1.84, 10.32, 2.11], [6.45, 5.56, 8.13], [2.83, 1.42, 9.19], [5.42, 5.68, 0.38], [7.98, 9.96, 10.08], [5.83, 2.85, 7.22], [0.66, 3.76, 5.76], [3.71, 6.33, 8.23], [6.55, 10.72, 2.23], [3.43, 8.26, 3.67], [1.49, 8.4, 8.1], [5.65, 2.89, 1.63], [2.71, 7.93, 0.14], [2.82, 2.7, 1.43], [10.61, 3.25, 3.03], [3.92, 0.23, 3.55], [4.13, 10.49, 0.37], [5.73, 7.97, 9.83], [7.68, 7.01, 0.81], [4.55, 5.56, 2.68], [8.17, 1.98, 1.15], [6.89, 8.66, 7.48], [9.66, 1.43, 5.82], [7.46, 0.63, 6.98], [5.09, 8.32, 1.47], [9.77, 9.49, 7.95], [3.25, 3.45, 7.18]], "Sn": [[8.83, 3.81, 1.97], [6.68, 2.55, 10.73], [2.33, 10.52, 8.03], [2.23, 9.98, 4.08], [10.24, 4.42, 9.92], [5.79, 1.08, 5.95], [6.19, 6.59, 2.06], [6.79, 4.23, 4.66], [10.49, 7.57, 8.45], [4.57, 2.07, 8.56], [8.43, 5.51, 7.17], [3.62, 6.23, 4.32], [2.97, 7.79, 6.95], [6.76, 8.2, 5.56], [7.02, 6.04, 10.0], [4.18, 4.16, 1.05], [5.23, 9.53, 3.15]], "W": [[9.88, 8.21, 3.71], [10.24, 1.72, 4.12], [9.66, 10.47, 9.65], [1.54, 2.94, 7.08], [4.25, 8.83, 10.59]], "Zn": [[4.86, 4.74, 7.18], [0.84, 9.39, 0.82], [1.3, 3.86, 1.88], [1.27, 1.73, 10.3], [1.83, 6.66, 1.86], [6.69, 1.7, 2.89], [6.81, 10.26, 8.55], [5.51, 7.37, 7.98], [8.38, 10.58, 1.63], [2.51, 6.14, 9.71], [8.47, 2.35, 7.36], [9.02, 10.36, 6.36], [9.6, 7.27, 0.86], [0.56, 5.66, 5.07], [3.19, 0.89, 1.8]]}}, "density": {"method": "The volume that VASP's r²SCAN+rVV10 gave after the learned potential's quench.", "known_error": "It was 4% from the measured density (root mean square) in 45 oxide glasses and dense films.", "g_per_cm3": 6.53}, "thermal_conductivity": {"method": "Calculated by the harmonic theory of Allen and Feldman, in r²SCAN+rVV10 without spin, by our plane-wave PAW DFT code. That relaxed the cell's atoms again at its volume, to 0.003 eV/Å, and found its force constants by perturbation theory, at 500 eV and Γ. They were interpolated to 4×4×4 wavevectors, with the long-ranged forces of the Born charges. A mode's diffusivity sums its couplings to the others by the heat flux, and we gave that sum's delta function a Gaussian's standard deviation of 1 meV, which is four spacings of the lower half of the modes. The modes have Bose–Einstein statistics, and the structure is frozen at every temperature. Anharmonicity, the long free paths of sound waves, any electrons' heat and a film's interfaces are left out.", "known_error": "It usually reads low, and it failed its check on films. For about 55 bulk oxide glasses at room temperature, it gave a median 0.8 of the measured value, and 0.65 to 1.1 for eight in ten. About a quarter of those were measured as diffusivities, which we multiplied by our own heat capacities. For 19 oxide and nitride films the median was 0.8 too, but that range was 0.5 to 1.6, and it predicted the changes between one laboratory's films no better than assuming none. In–Zn and In–Ga–Zn oxides read 0.45 to 0.75, and no oxide of Hf or Zr could be checked. Other temperatures are nearly unchecked, and the cold values can be much lower still, as Si₃N₄'s was at 100 K.", "at_300_k_w_per_m_k": 0.752, "along_x_y_and_z_at_300_k_w_per_m_k": [0.72, 0.749, 0.786], "by_temperature_w_per_m_k": {"100 K": 0.429, "150 K": 0.561, "200 K": 0.649, "250 K": 0.709, "300 K": 0.752, "400 K": 0.804, "500 K": 0.832, "600 K": 0.849}}, "dielectric_response": {"method": "Perturbation theory in r²SCAN+rVV10 by our DFT code, on a shifted 2×2×2 mesh, with the ions' part from the harmonic modes at Γ. One soft mode can dominate that part in a cell.", "known_error": "These weren't themselves checked against measurements. In 356 oxide cells both constants were a median 2% above those of a method in VASP, whose static constant erred by about 25% against measured oxides. That one was 1.6 to 1.8 times too high for five of nine films with much La or Zr, and only 0.4 to 0.6 of the four highest measured constants, those of Nb₂O₅, SrTa₂O₆, LaLuO₃ and a bismuth borate.", "electronic_dielectric_constant": 4.23, "static_dielectric_constant": 19.5, "mean_born_charges_e": {"O": -2.05, "Sn": 4.12, "W": 5.24, "Zn": 2.32}}, "run_times": ["r²SCAN+rVV10 relaxation, perturbation theory with a field and Allen–Feldman sums in our DFT code (101 atoms): 625 s on 16 vCPUs (AMD EPYC)."]}